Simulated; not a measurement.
{"defect": "N in place of O", "place": "1.2 Å into the amorphous Al₂O₃ from interface 1, amorphous In₃GaZn₂O₈ under amorphous Al₂O₃", "stack": "amorphous Al₂O₃ on amorphous In₃GaZn₂O₈", "series": ["N on the O site in a stack of amorphous Al₂O₃ on amorphous In₃GaZn₂O₈, by its depth at interface 1, amorphous In₃GaZn₂O₈ under amorphous Al₂O₃"], "model": "The clean cell has 270 atoms and is 11.0 × 11.0 Å in the plane. It repeats 15 Å of amorphous In₃GaZn₂O₈ and 12 Å of amorphous Al₂O₃, with no vacuum. The periodic stack has 15 Å of amorphous In₃GaZn₂O₈ and 12 Å of amorphous Al₂O₃, with two abrupt interfaces and no hydrogen. Both glasses were melted and quenched together, with walls to keep their cations from mixing, on the learned potential NEP89, and then annealed on the learned potential PET-MAD, while a restraint kept the layers from polarising along the normal. This one was chosen from 8 that r²SCAN relaxed, by their energies, gaps, built-in fields and odd coordinations. It was quenched as InGaZnO₄, and In then replaced half of the Ga, evenly in depth and on the sites with more neighbours. r²SCAN aged it by keeping whichever of 882 local disturbances lowered it, and relaxed its atoms and its period at a fixed area. The glass rearranged on that replacement, with atoms moving by up to 2.1 Å, so a site may have other neighbours than in the InGaZnO₄ stack. It is one model of many possible local structures.", "method": "Plane-wave PAW DFT in our DFT code, with waves that fade out about a cutoff of 510 eV and end at 561, the one k-point (¼, ¼, ¼) and 0.01 eV of Gaussian smearing. The meta-GGA r²SCAN and the screened hybrid HSE06 each relaxed all the atoms, at a fixed lattice. The learned potential PET-MAD, which knows no charge, relaxed 52 starts near this site and proposed 13 forms. Rough neutral single points, and then the relaxed states' orbitals, suggested which charges could be stable with the Fermi level between about -0.1 and 3.9 eV on HSE06's scale below. No charge past ±4 was tried, nor past ±2 in a cell that differs from the clean one only by an O atom or an added H. This case is an exception, as its search went on to +5. r²SCAN relaxed the likeliest forms, and some that were built by rule, with the charge +5, +4, +3, +2, +1, 0 or −1. In each charge that it held, it also relaxed any new form among the lowest two that another learned potential found from those forms and 32 or more distortions. That search had two rounds, whose starts and forms are counted together, repeats included. The second had more and other distortions, and handed up to twice as many forms to r²SCAN. There were also starts with the guest bonded to nearby O atoms, as nitrite, sulfite or selenite, and with any H of its own as a proton beside it. In the end, in the model of the images, one Gaussian and its dipole were replaced, unless that gave a lower energy, by three Gaussian charges of either sign, at the defect's centre and 4 Å above and below it, which add up to its own and are fitted to the far atoms' potential. The forms were then ranked again. HSE06 relaxed the lowest of them and further starts, with the charge +5, +4, +3, +2, +1, 0 or −1. Each charge's lowest state was then solved again, in every functional, with a free spin and a search for lower electronic states. A charge counts only if it stays at the defect. Its periodic images are removed by this study's own solution of Komsa and Pasquarello's model, with a Gaussian charge and a fitted dipole between layers of calculated permittivity, lined up at the far atoms. As a check, HSE06 relaxed each state again in a cell of twice the area, without that search. A layer's band edges are calculated apart, in the same functional on a k-mesh, and lined up by the potential at its inner atoms. They are the bulk material's, and lack a thin layer's confinement, though a monolayer's are those of the lone sheet. A crystal's have r²SCAN's shift from spin–orbit coupling, which nothing else has, and a glass's lie in the tails of its bands. No energy has vibrations or temperature.", "known_errors": "Against 10 measured levels of dangling bonds at Si and SiC under SiO₂, HSE06 was 0.58 eV off on average (28% of the gap). That failed our check, as it did no better between like cases than predicting no change. On Si its +1/0 levels were on average 0.31 eV too low (28%), and its 0/−1 levels 0.13 eV too high (12%). On SiC those of a C adatom over a second-layer C, which may not be the measured centre, were 2.01 eV too high (62%). Against 46 measured levels of main-group defects in bulk crystals, placed in the middle of such stacks' channels, HSE06 gave a value for 43, and was 0.13 eV off on average (7% of the gap). That missed our marks, but beat predicting no change between like cases. Against 24 measured levels of transition metals placed likewise, HSE06 was 0.18 eV off on average (13% of the gap). That passed our check. Against 9 measured levels in insulators, which are less surely assigned, HSE06 gave a value for 7, and was 0.54 eV off on average (8% of the insulator's calculated gap), mostly too low. That missed our marks, but beat predicting no change between like cases. Against 36 measured valence offsets at insulators, HSE06 was 0.73 eV off on average (36% of their size), mostly too low. That missed our marks, but beat predicting no change between like cases. HSE06's isotropic hyperfine couplings were a median of 22% from 9 measured ones. That missed our marks, but beat predicting no change between like cases. A 4×4 k-mesh moved r²SCAN's formation energies of seven defects by up to 0.03 eV (about 1%) in a stack on Si that is 12 Å wide, and a Si vacancy's by 0.18 eV (about 5%) in one of 11 Å. The search for forms had one round unless the method says two, and it can miss a lower one, above all in a glass. After one round, a harder search put some charge over 0.1 eV lower in r²SCAN in 18 of 70 random defects, by 0.55 eV on average (19% of those formation energies) and up to 1.3. After two, a third round did so in 8 of 50 others, by 0.47 eV on average (23% of those formation energies) and up to 1.0. A state with fewer than two unpaired electrons had our DFT code's light search for lower electronic states, and its standard one lowered none of 180 such states. In 139 defects, VASP's r²SCAN levels on the same structures differed by 0.02 eV on average (0.8% of the first layer's HSE06 gap).", "notes": ["In HSE06 these atoms have left their sites in the clean stack, by up to 1.5 Å: in charge +5 and +2, O84. The energies and levels of such a charge include that rearrangement.", "In charge +5 the atoms ended in different forms in HSE06 and r²SCAN, so part of their difference is one of structure.", "In HSE06's charge +5, +4, +3 and +2 the atoms that have moved or rebonded reach nearly or right across the cell, so that form may need its own periodic images. ", "The defect may have further levels in its own layer's wider gap, since a charge whose orbital lies in the bands of amorphous In₃GaZn₂O₈ can't be kept on it here.", "A level within about 1 eV of an edge of amorphous Al₂O₃ may be that of a carrier which the glass traps by itself, beside the defect.", "In charge +5 it lies 0.1 Å into the amorphous Al₂O₃ from interface 1, amorphous In₃GaZn₂O₈ under amorphous Al₂O₃.", "In HSE06 the valence band of amorphous Al₂O₃ reaches into the gap of amorphous In₃GaZn₂O₈, to 0.12 eV, so a level or a Fermi level under that lies in that band.", "At a level outside the gap of amorphous In₃GaZn₂O₈, one of the two charges would in time give its carrier to those bands. It stays at the defect here, since this thin cell's gap is wider or its own atoms hold it.", "In the cell of twice the area, the stack rearranged far from the defect in charge +1, so that gives no check."], "conventions": "Edges, levels and orbitals count from each functional's own valence edge of amorphous In₃GaZn₂O₈, where that layer comes nearest to the defect. A formation energy has the Fermi level there, and exchanges atoms with N₂ molecules and O₂ molecules. Atoms keep their numbers in the clean stack. The near atoms' places count from the defect's centre, with z across the layers. Each is at its periodic image nearest that, so a bond may cross the cell's edge. An IAO charge is an atom's charge in our DFT code's intrinsic atomic orbitals. A distortion includes any shift of whole layers against each other, which so small a cell can exaggerate.", "the_site_in_the_clean_stack_in_HSE06": {"atoms": [{"atom": "O113", "bonds_angstrom": ["Al 1.785", "Al 1.799", "Al 1.818"], "bond_angles_degrees": [114.5, 120.2, 123.4], "iao_charge": -0.89}]}, "band_edges_eV": {"HSE06": {"amorphous In₃GaZn₂O₈": {"valence": 0.0, "conduction": 2.26}, "amorphous Al₂O₃": {"valence": 0.12, "conduction": 5.56}}, "HISS": {"amorphous In₃GaZn₂O₈": {"valence": 0.0, "conduction": 3.19}, "amorphous Al₂O₃": {"valence": 0.03, "conduction": 6.53}}, "TASK": {"amorphous In₃GaZn₂O₈": {"valence": 0.0, "conduction": 2.07}, "amorphous Al₂O₃": {"valence": 0.0, "conduction": 6.12}}, "r²SCAN": {"amorphous In₃GaZn₂O₈": {"valence": 0.0, "conduction": 1.18}, "amorphous Al₂O₃": {"valence": 0.1, "conduction": 4.47}}}, "lowest held charges as the Fermi level rises through the gap of amorphous In₃GaZn₂O₈": {"HSE06": ["+5", "+4", "+1", "−1"], "HISS": ["+5", "+4", "+2", "+1", "0", "−1"], "TASK": ["+4", "+1", "0", "−1"], "r²SCAN": ["+4", "+1"]}, "charge_transition_levels": [{"charges": "+5/+4", "eV": {"HSE06": 0.64, "HISS": 1.09, "TASK": -0.43, "r²SCAN": -0.13}, "against amorphous In₃GaZn₂O₈": {"in the gap": ["HSE06", "HISS"], "under the valence edge": ["TASK", "r²SCAN"]}, "in_HSE06": {"both_charges_can_be_the_lowest": true, "note": "The two charges differ in their bonds, so the distortion and any relaxation energy include that rebonding, which may have a barrier.", "from the edges of amorphous In₃GaZn₂O₈, eV": {"over_valence": 0.64, "under_conduction": 1.62}, "from the edges of amorphous Al₂O₃, eV": {"over_valence": 0.53, "under_conduction": 4.91}, "at the fixed atoms of charge +5": {"vertical_level_eV": 2.24, "relaxation_energy_eV": 1.6}}}, {"charges": "+4/+3", "eV": {"HSE06": 1.57, "HISS": 2.11, "TASK": 0.9, "r²SCAN": 0.75}, "against amorphous In₃GaZn₂O₈": {"in the gap": ["HSE06", "HISS", "TASK", "r²SCAN"]}, "in_HSE06": {"both_charges_can_be_the_lowest": false, "note": "The two charges differ in their bonds, so the distortion and any relaxation energy include that rebonding, which may have a barrier.", "from the edges of amorphous In₃GaZn₂O₈, eV": {"over_valence": 1.57, "under_conduction": 0.69}, "from the edges of amorphous Al₂O₃, eV": {"over_valence": 1.45, "under_conduction": 3.98}}}, {"charges": "+4/+1", "eV": {"HSE06": 1.07, "HISS": 1.51, "TASK": 0.14, "r²SCAN": 0.21}, "against amorphous In₃GaZn₂O₈": {"in the gap": ["HSE06", "HISS", "TASK", "r²SCAN"]}, "in_HSE06": {"both_charges_can_be_the_lowest": true, "note": "The two charges differ in their bonds, so the distortion and any relaxation energy include that rebonding, which may have a barrier.", "from the edges of amorphous In₃GaZn₂O₈, eV": {"over_valence": 1.07, "under_conduction": 1.19}, "from the edges of amorphous Al₂O₃, eV": {"over_valence": 0.96, "under_conduction": 4.48}}}, {"charges": "+3/+2", "eV": {"HSE06": 0.61, "HISS": 0.74, "TASK": -0.16, "r²SCAN": -0.14}, "against amorphous In₃GaZn₂O₈": {"in the gap": ["HSE06", "HISS"], "under the valence edge": ["TASK", "r²SCAN"]}, "in_HSE06": {"both_charges_can_be_the_lowest": false, "note": "The two charges differ in their bonds, so the distortion and any relaxation energy include that rebonding, which may have a barrier.", "from the edges of amorphous In₃GaZn₂O₈, eV": {"over_valence": 0.61, "under_conduction": 1.65}, "from the edges of amorphous Al₂O₃, eV": {"over_valence": 0.5, "under_conduction": 4.94}}}, {"charges": "+2/+1", "eV": {"HSE06": 1.04, "HISS": 1.67, "TASK": -0.33, "r²SCAN": 0.02}, "against amorphous In₃GaZn₂O₈": {"in the gap": ["HSE06", "HISS", "r²SCAN"], "under the valence edge": ["TASK"]}, "in_HSE06": {"both_charges_can_be_the_lowest": false, "mass_weighted_distortion_angstrom_root_u": 11.9, "note": "The two charges differ in their bonds, so the distortion and any relaxation energy include that rebonding, which may have a barrier.", "note_on_the_distortion": "Its largest move is Al178's, about 5 Å from the defect, and may be a rearrangement of the stack's own. The atoms within 5 Å of the defect give 7.2 Å√u.", "from the edges of amorphous In₃GaZn₂O₈, eV": {"over_valence": 1.04, "under_conduction": 1.23}, "from the edges of amorphous Al₂O₃, eV": {"over_valence": 0.92, "under_conduction": 4.52}}}, {"charges": "+1/0", "eV": {"HSE06": 2.4, "HISS": 2.78, "TASK": 1.07, "r²SCAN": 1.22}, "against amorphous In₃GaZn₂O₈": {"over the conduction edge": ["HSE06", "r²SCAN"], "in the gap": ["HISS", "TASK"]}, "in_HSE06": {"both_charges_can_be_the_lowest": false, "note": "The two charges differ in their bonds, so the distortion and any relaxation energy include that rebonding, which may have a barrier.", "from the edges of amorphous In₃GaZn₂O₈, eV": {"over_valence": 2.4, "under_conduction": -0.14}, "from the edges of amorphous Al₂O₃, eV": {"over_valence": 2.28, "under_conduction": 3.15}}}, {"charges": "+1/−1", "eV": {"HSE06": 2.26, "HISS": 2.8, "TASK": 1.12, "r²SCAN": 1.27}, "against amorphous In₃GaZn₂O₈": {"in the gap": ["HSE06", "HISS", "TASK"], "over the conduction edge": ["r²SCAN"]}, "in_HSE06": {"both_charges_can_be_the_lowest": true, "note": "The two charges differ in their bonds, so the distortion and any relaxation energy include that rebonding, which may have a barrier.", "from the edges of amorphous In₃GaZn₂O₈, eV": {"over_valence": 2.26, "under_conduction": 0.0}, "from the edges of amorphous Al₂O₃, eV": {"over_valence": 2.14, "under_conduction": 3.29}}}, {"charges": "0/−1", "eV": {"HSE06": 2.12, "HISS": 2.82, "TASK": 1.17, "r²SCAN": 1.32}, "against amorphous In₃GaZn₂O₈": {"in the gap": ["HSE06", "HISS", "TASK"], "over the conduction edge": ["r²SCAN"]}, "in_HSE06": {"both_charges_can_be_the_lowest": false, "mass_weighted_distortion_angstrom_root_u": 9.0, "note": "The two charges differ in their bonds, so the distortion and any relaxation energy include that rebonding, which may have a barrier.", "from the edges of amorphous In₃GaZn₂O₈, eV": {"over_valence": 2.12, "under_conduction": 0.14}, "from the edges of amorphous Al₂O₃, eV": {"over_valence": 2.0, "under_conduction": 3.43}, "at the fixed atoms of charge 0": {"vertical_level_eV": 3.27, "relaxation_energy_eV": 1.15}, "at the fixed atoms of charge −1": {"vertical_level_eV": 0.8, "relaxation_energy_eV": 1.32}, "eV in a cell of twice the area": 2.11}}], "U = E(q+1) + E(q−1) − 2E(q), in eV, by q": {"+4": {"HSE06": 0.93, "HISS": 1.03, "TASK": 1.33, "r²SCAN": 0.89}, "+3": {"HSE06": -0.96, "HISS": -1.37, "TASK": -1.06, "r²SCAN": -0.89}, "+2": {"HSE06": 0.42, "HISS": 0.93, "TASK": -0.17, "r²SCAN": 0.16}, "+1": {"HSE06": 1.37, "HISS": 1.12, "TASK": 1.4, "r²SCAN": 1.2}, "0": {"HSE06": -0.28, "HISS": 0.04, "TASK": 0.1, "r²SCAN": 0.1}}, "charge_states": [{"charge": "+5", "formation_energy_eV": {"HSE06": -1.17, "HISS": -3.19, "r²SCAN": 3.31}, "in_HSE06": {"net_spin_moment_mu_B": 0, "atoms": [{"atom": "N271", "bonds_angstrom": {"O119": 1.225, "O84": 1.254}, "bond_angles_degrees": [116.1], "iao_charge": 0.36}, {"atom": "Ga7", "bonds_angstrom": {"O225": 1.856, "O117": 1.866, "O83": 1.867, "O102": 1.879}, "bond_angles_degrees": [95.1, 99.8, 103.6, 106.8, 116.2, 129.8], "iao_charge": 1.1, "iao_charge_in_the_clean_stack": 1.14}, {"atom": "O84", "bonds_angstrom": {"N271": 1.254, "Al182": 1.883}, "bond_angles_degrees": [98.6], "iao_charge": -0.35, "iao_charge_in_the_clean_stack": -0.94}, {"atom": "O119", "bonds_angstrom": {"N271": 1.225, "Al169": 1.937}, "bond_angles_degrees": [95.9], "iao_charge": -0.26, "iao_charge_in_the_clean_stack": -0.84}, {"atom": "Ga8", "bonds_angstrom": {"O204": 1.823, "O253": 1.863, "O117": 1.915, "O130": 2.048, "O246": 2.056}, "iao_charge": 1.09, "iao_charge_in_the_clean_stack": 1.11}, {"atom": "O83", "bonds_angstrom": {"Ga7": 1.867, "Al168": 1.938, "In12": 2.093}, "bond_angles_degrees": [94.0, 121.8, 139.0], "iao_charge": -0.82, "iao_charge_in_the_clean_stack": -0.83}, {"atom": "In12", "bonds_angstrom": {"O83": 2.093, "O74": 2.098, "O253": 2.122, "O259": 2.154, "O268": 2.279}, "iao_charge": 1.29, "iao_charge_in_the_clean_stack": 1.26}, {"atom": "In14", "bonds_angstrom": {"O264": 2.021, "O138": 2.05, "O115": 2.131, "O260": 2.26, "O225": 2.324}, "iao_charge": 1.24, "iao_charge_in_the_clean_stack": 1.23}], "new_bonds_angstrom": {"Ga7–O83": 1.87, "Ga7–O117": 1.87, "Ga8–O130": 2.05, "Ga8–O246": 2.06, "Ga11–O264": 1.93, "In12–O253": 2.12, "In14–O225": 2.32, "Ga18–O129": 1.88, "Zn44–O104": 1.98, "Zn59–O138": 2.12, "O73–Al151": 1.94, "O82–Al149": 1.97, "O84–Al182": 1.88, "O84–N271": 1.25, "O119–N271": 1.23, "O122–Al146": 1.84, "O134–Al171": 2.17, "O139–Al141": 2.08, "Al169–O268": 1.73, "Al172–O221": 2.0, "Al178–O199": 1.88}, "broken_bonds_angstrom": {"Ga7–O84": 3.76, "Ga7–O119": 2.64, "Ga8–O83": 3.32, "In12–O119": 3.81, "In14–O84": 2.67, "Ga18–O253": 2.67, "In21–O72": 3.1, "In31–O117": 2.93, "Zn44–O264": 3.07, "Zn47–O226": 2.82, "Zn59–O84": 2.87, "O82–Al176": 2.76, "O134–Al179": 2.88, "Al141–O219": 2.57, "Al150–O199": 3.1, "Al151–O233": 2.45, "Al180–O268": 2.36}, "largest_move_of_a_host_atom_angstrom": {"within 5 Å": 1.49, "beyond": 0.96}, "localised_orbitals": [{"eV": 1.57, "spin": "both", "filling": 0.0, "share_on_the_near_atoms": 0.96, "largest_shares": {"N271": 0.48, "O119": 0.23, "O84": 0.19}}], "included_correction_for_periodic_images_eV": 1.99, "near_atoms_angstrom": {"N271": [0.06, -0.28, -1.07], "O84": [-1.19, -0.23, -1.17], "O119": [0.69, 0.48, -1.81], "Al182": [-1.61, -1.7, -0.06], "O115": [-2.11, 1.34, 0.96], "O254": [2.7, -0.19, 0.39], "Al169": [2.44, -0.16, -1.3], "Al146": [-0.83, 2.58, 0.89], "O210": [-1.32, -1.95, 1.61], "O133": [0.92, 2.59, 1.27], "O225": [-0.99, 2.79, -0.91], "O134": [-0.64, -3.03, -0.62], "O82": [1.48, -2.81, 0.78], "O105": [2.15, -1.78, -1.83], "O83": [1.84, 2.75, -1.26], "In14": [-3.03, 1.69, -0.92], "Ga7": [0.28, 3.05, -2.24], "O62": [-3.27, -1.93, -0.54], "Al168": [2.53, 3.08, 0.52], "O268": [3.9, 0.49, -1.97], "O260": [-4.56, 0.47, 0.21], "O259": [4.05, 2.26, -0.09], "O138": [-3.6, 1.01, -2.77], "O102": [-0.19, 2.47, -3.96], "O130": [0.71, -3.51, -3.03], "O204": [1.89, -4.56, -0.96], "In12": [3.73, 2.75, -2.16], "O264": [-3.83, 3.52, -0.65], "O117": [0.06, 4.9, -2.33], "O246": [3.33, -3.99, -3.01], "Ga8": [1.74, -5.24, -2.65], "O253": [2.85, 4.37, -3.2], "O74": [4.88, 2.2, -3.82]}}, "higher_forms_without_the_electronic_search": {"HSE06": [{"eV_higher": 0.09, "net_spin_moment_mu_B": 0, "new_bonds_angstrom": {"Ga7–O117": 1.93, "Ga11–O264": 2.09, "In14–O225": 2.28, "Ga18–O129": 2.04, "Zn44–O104": 1.99, "O73–Al151": 1.9, "O84–N271": 1.21, "O98–Al182": 1.86, "O115–Al182": 1.73, "O122–Al146": 1.77, "O134–N271": 1.31, "O139–Al141": 2.05, "Al157–O230": 1.9, "Al169–O268": 1.84, "Al178–O199": 1.8}, "broken_bonds_angstrom": {"Ga7–O84": 3.08, "In14–O84": 3.0, "In21–O72": 2.78, "In31–O117": 3.05, "Zn44–O264": 3.32, "Zn47–O226": 2.38, "O98–Al154": 2.45, "O115–Al157": 3.0, "O122–Al178": 2.88, "O134–Al179": 2.91, "O134–Al182": 2.74, "Al141–O219": 2.69, "Al150–O199": 3.11, "Al151–O233": 2.48}}], "r²SCAN": [{"eV_higher": 0.22, "net_spin_moment_mu_B": 0, "new_bonds_angstrom": {"Ga7–O83": 1.87, "Ga7–O117": 1.87, "Ga8–O130": 2.0, "Ga8–O246": 2.14, "Ga11–O264": 1.94, "In12–O253": 2.21, "In14–O225": 2.35, "Zn44–O104": 1.97, "Zn47–O240": 1.97, "Zn59–O138": 2.14, "O73–Al151": 1.94, "O82–Al149": 1.98, "O84–Al182": 1.9, "O84–N271": 1.27, "O119–N271": 1.24, "O122–Al146": 1.85, "O134–Al171": 2.18, "O139–Al141": 2.1, "Al169–O268": 1.74, "Al172–O221": 2.0, "Al178–O199": 1.89}, "broken_bonds_angstrom": {"Ga7–O84": 3.72, "Ga7–O119": 2.57, "Ga8–O83": 3.22, "In12–O119": 3.87, "In14–O84": 2.62, "In21–O72": 2.96, "In31–O117": 2.8, "Zn44–O264": 3.07, "Zn47–O226": 2.65, "Zn59–O84": 2.84, "O82–Al176": 2.76, "O134–Al179": 2.82, "Al141–O219": 2.55, "Al150–O199": 3.09, "Al151–O233": 2.48}}, {"eV_higher": 1.12, "net_spin_moment_mu_B": 0, "new_bonds_angstrom": {"Ga7–O117": 1.92, "Ga11–O264": 2.0, "In14–O225": 2.21, "In25–O134": 2.4, "Zn44–O104": 1.95, "Zn59–O138": 2.13, "O73–Al151": 1.9, "O84–Al182": 1.81, "O84–N271": 1.3, "O115–N271": 1.24, "O122–Al146": 1.73, "O139–Al141": 2.03, "Al157–O230": 1.91, "Al169–O268": 1.85, "Al178–O199": 1.82}, "broken_bonds_angstrom": {"In3–O138": 2.52, "Ga7–O84": 3.89, "In14–O84": 2.5, "In14–O115": 2.79, "In21–O72": 2.81, "In25–O225": 3.25, "In31–O117": 3.36, "Zn44–O264": 3.28, "Zn47–O226": 2.49, "Zn59–O84": 3.77, "O115–Al157": 2.93, "O122–Al178": 2.7, "O134–Al179": 3.03, "Al141–O219": 2.72, "Al150–O199": 3.14, "Al151–O233": 2.46, "Al176–O228": 2.43}}]}}, {"charge": "+4", "formation_energy_eV": {"HSE06": -0.52, "HISS": -2.1, "r²SCAN": 3.18}, "in_HSE06": {"net_spin_moment_mu_B": 1, "atoms": [{"atom": "N271", "bonds_angstrom": {"O119": 1.34, "O84": 1.356}, "bond_angles_degrees": [110.7], "iao_charge": 0.13}, {"atom": "Ga7", "bonds_angstrom": {"O225": 1.857, "O102": 1.889, "O83": 1.897, "O117": 1.91, "O119": 2.207}, "iao_charge": 1.11, "iao_charge_in_the_clean_stack": 1.14}, {"atom": "O84", "bonds_angstrom": {"N271": 1.356, "Al182": 1.839, "In14": 2.445}, "bond_angles_degrees": [93.6, 110.7, 114.3], "iao_charge": -0.5, "iao_charge_in_the_clean_stack": -0.94}, {"atom": "Ga8", "bonds_angstrom": {"O204": 1.805, "O117": 1.846, "O253": 1.848, "O130": 1.958}, "bond_angles_degrees": [84.3, 94.6, 103.9, 115.9, 118.0, 133.0], "iao_charge": 1.11, "iao_charge_in_the_clean_stack": 1.11}, {"atom": "O83", "bonds_angstrom": {"Ga7": 1.897, "Al168": 1.919, "In12": 2.05}, "bond_angles_degrees": [95.5, 125.5, 136.7], "iao_charge": -0.81, "iao_charge_in_the_clean_stack": -0.83}, {"atom": "In12", "bonds_angstrom": {"O74": 2.05, "O83": 2.05, "O259": 2.148, "O268": 2.339, "O253": 2.372}, "iao_charge": 1.29, "iao_charge_in_the_clean_stack": 1.26}, {"atom": "O119", "bonds_angstrom": {"N271": 1.34, "Al169": 1.84, "Ga7": 2.207}, "bond_angles_degrees": [97.2, 115.9, 131.0], "iao_charge": -0.44, "iao_charge_in_the_clean_stack": -0.84}, {"atom": "In21", "bonds_angstrom": {"O110": 2.057, "O203": 2.122, "O265": 2.158, "O67": 2.164, "O237": 2.19}, "iao_charge": 1.23, "iao_charge_in_the_clean_stack": 1.2}], "new_bonds_angstrom": {"Ga7–O83": 1.9, "Ga7–O117": 1.91, "Ga8–O130": 1.96, "Ga11–O264": 1.96, "In12–O253": 2.37, "In14–O225": 2.35, "Ga18–O129": 2.03, "Zn44–O104": 1.98, "Zn59–O138": 2.14, "O73–Al151": 1.94, "O82–Al149": 2.02, "O84–Al182": 1.84, "O84–N271": 1.36, "O119–N271": 1.34, "O122–Al146": 1.87, "O134–Al171": 2.11, "O139–Al141": 2.13, "Al169–O268": 1.77, "Al178–O199": 1.9}, "broken_bonds_angstrom": {"Ga7–O84": 3.5, "Ga8–O83": 2.88, "In12–O119": 3.74, "In21–O72": 3.02, "In31–O117": 2.97, "Zn44–O264": 3.03, "Zn47–O226": 2.4, "Zn59–O84": 2.69, "O82–Al176": 2.74, "O134–Al179": 2.69, "Al141–O219": 2.5, "Al150–O199": 3.05, "Al151–O233": 2.48}, "largest_move_of_a_host_atom_angstrom": {"within 5 Å": 1.33, "beyond": 0.84}, "hirshfeld_spins": {"N271": 0.59, "O119": 0.15, "O84": 0.14}, "hyperfine_couplings_MHz": [{"atom": "N271", "isotope": "N-14", "isotropic": 46.4, "principal_values": [4.2, 6.3, 128.8]}, {"atom": "In14", "isotope": "In-115", "isotropic": 75.0, "principal_values": [69.8, 70.3, 85.0]}, {"atom": "O119", "isotope": "O-17", "isotropic": -14.6, "principal_values": [-66.4, 10.1, 12.5]}, {"atom": "O84", "isotope": "O-17", "isotropic": -13.3, "principal_values": [-64.1, 10.8, 13.4]}], "localised_orbitals": [{"eV": -0.44, "spin": "up", "filling": 1.0, "share_on_the_near_atoms": 0.94, "largest_shares": {"N271": 0.45, "O119": 0.2, "O84": 0.19}}, {"eV": 3.18, "spin": "down", "filling": 0.0, "share_on_the_near_atoms": 0.66, "largest_shares": {"N271": 0.38, "O84": 0.09, "O119": 0.09}}], "included_correction_for_periodic_images_eV": 1.28, "near_atoms_angstrom": {"N271": [-0.05, 0.19, -0.79], "O84": [-1.27, -0.12, -1.27], "O119": [0.71, 0.74, -1.74], "Al182": [-1.51, -1.51, -0.09], "Al169": [2.29, -0.11, -1.31], "O115": [-2.11, 1.3, 1.01], "O254": [2.72, -0.23, 0.36], "Al146": [-0.8, 2.49, 0.98], "O210": [-1.31, -1.92, 1.6], "O133": [0.98, 2.6, 1.23], "O134": [-0.65, -2.94, -0.62], "O225": [-0.95, 2.81, -0.82], "O105": [1.9, -1.68, -1.88], "O82": [1.49, -2.83, 0.76], "In14": [-2.97, 1.61, -0.92], "Ga7": [0.29, 2.86, -2.21], "O62": [-3.19, -1.89, -0.51], "O83": [1.95, 3.11, -1.32], "Al168": [2.58, 3.14, 0.49], "O268": [3.82, 0.49, -1.95], "O102": [-0.21, 2.37, -3.96], "O259": [4.05, 2.26, -0.1], "O130": [0.73, -3.64, -3.06], "O204": [1.87, -4.57, -1.0], "In12": [3.8, 2.82, -2.16], "O117": [0.01, 4.74, -2.39], "Ga8": [1.59, -5.34, -2.61], "O253": [3.04, 4.74, -3.31], "O74": [4.86, 2.21, -3.81], "O237": [-0.87, -0.84, -8.15], "O110": [-2.94, 1.48, -7.88], "In21": [-1.35, 1.07, -9.12], "O265": [0.65, 0.77, -9.88], "O203": [-1.33, 2.89, -10.2], "O67": [-1.65, -0.18, -10.86]}}, "higher_forms_without_the_electronic_search": {"r²SCAN": [{"eV_higher": 0.05, "net_spin_moment_mu_B": 1, "new_bonds_angstrom": {"Ga7–O83": 1.89, "Ga7–O117": 1.92, "Ga8–O130": 1.96, "Ga11–O264": 1.96, "In12–O253": 2.32, "In14–O225": 2.35, "Zn44–O104": 1.98, "Zn59–O138": 2.15, "O73–Al151": 1.95, "O82–Al149": 2.02, "O84–Al182": 1.85, "O84–N271": 1.38, "O119–N271": 1.35, "O122–Al146": 1.87, "O134–Al171": 2.12, "O139–Al141": 2.14, "Al169–O268": 1.78, "Al178–O199": 1.91}, "broken_bonds_angstrom": {"Ga7–O84": 3.51, "Ga8–O83": 2.88, "In12–O119": 3.8, "In21–O72": 2.91, "In31–O117": 2.89, "Zn44–O264": 3.02, "Zn47–O226": 2.34, "Zn59–O84": 2.63, "O82–Al176": 2.75, "O134–Al179": 2.69, "Al141–O219": 2.49, "Al150–O199": 3.04, "Al151–O233": 2.49}}]}}, {"charge": "+3", "formation_energy_eV": {"HSE06": 1.05, "HISS": 0.01, "r²SCAN": 3.93}, "in_HSE06": {"net_spin_moment_mu_B": 0, "atoms": [{"atom": "N271", "bonds_angstrom": {"O119": 1.434, "O84": 1.448, "Al146": 1.941}, "bond_angles_degrees": [106.5, 106.6, 106.8], "iao_charge": -0.19}, {"atom": "Ga7", "bonds_angstrom": {"O225": 1.863, "O102": 1.905, "O117": 1.922, "O83": 1.946, "O119": 2.08}, "iao_charge": 1.1, "iao_charge_in_the_clean_stack": 1.14}, {"atom": "O84", "bonds_angstrom": {"N271": 1.448, "Al182": 1.8, "In14": 2.326}, "bond_angles_degrees": [91.5, 112.3, 116.2], "iao_charge": -0.56, "iao_charge_in_the_clean_stack": -0.94}, {"atom": "Ga8", "bonds_angstrom": {"O204": 1.799, "O117": 1.829, "O253": 1.841, "O130": 1.974}, "bond_angles_degrees": [83.6, 94.6, 108.3, 115.3, 121.4, 126.6], "iao_charge": 1.1, "iao_charge_in_the_clean_stack": 1.11}, {"atom": "O83", "bonds_angstrom": {"Al168": 1.929, "Ga7": 1.946, "In12": 2.042}, "bond_angles_degrees": [94.3, 122.4, 134.5], "iao_charge": -0.81, "iao_charge_in_the_clean_stack": -0.83}, {"atom": "In12", "bonds_angstrom": {"O74": 2.041, "O83": 2.042, "O259": 2.135, "O268": 2.295}, "bond_angles_degrees": [71.1, 77.4, 78.3, 100.3, 130.9, 146.8], "iao_charge": 1.29, "iao_charge_in_the_clean_stack": 1.26}, {"atom": "O119", "bonds_angstrom": {"N271": 1.434, "Al169": 1.795, "Ga7": 2.08}, "bond_angles_degrees": [97.4, 114.9, 137.2], "iao_charge": -0.51, "iao_charge_in_the_clean_stack": -0.84}, {"atom": "In21", "bonds_angstrom": {"O110": 2.056, "O203": 2.129, "O265": 2.158, "O67": 2.175, "O237": 2.193}, "iao_charge": 1.22, "iao_charge_in_the_clean_stack": 1.2}], "new_bonds_angstrom": {"Ga7–O83": 1.95, "Ga7–O117": 1.92, "Ga8–O130": 1.97, "Ga11–O264": 1.97, "In14–O225": 2.38, "Ga18–O129": 2.1, "Zn44–O104": 2.01, "Zn59–O138": 2.13, "O73–Al151": 1.95, "O82–Al149": 2.03, "O84–Al182": 1.8, "O84–N271": 1.45, "O119–N271": 1.43, "O134–Al171": 2.11, "O139–Al141": 2.17, "Al146–N271": 1.94, "Al169–O268": 1.8, "Al178–O199": 2.04}, "broken_bonds_angstrom": {"Ga7–O84": 3.46, "Ga8–O83": 2.69, "In12–O119": 3.64, "In21–O72": 2.94, "In31–O117": 2.94, "Zn44–O264": 2.85, "Zn47–O226": 2.33, "Zn59–O84": 2.75, "O82–Al176": 2.74, "O134–Al179": 2.63, "Al141–O219": 2.41, "Al150–O199": 2.95, "Al151–O233": 2.49, "Al180–O268": 2.33}, "largest_move_of_a_host_atom_angstrom": {"within 5 Å": 1.3, "beyond": 0.79}, "localised_orbitals": [{"eV": 0.0, "spin": "both", "filling": 1.0, "share_on_the_near_atoms": 0.95, "largest_shares": {"N271": 0.48, "O84": 0.16, "O119": 0.13}}], "included_correction_for_periodic_images_eV": 0.78, "near_atoms_angstrom": {"N271": [-0.08, 0.35, -0.58], "O84": [-1.33, -0.04, -1.19], "O119": [0.75, 0.86, -1.63], "Al146": [-0.47, 1.85, 0.59], "Al182": [-1.46, -1.48, -0.11], "Al169": [2.21, -0.11, -1.28], "O115": [-2.09, 1.32, 1.04], "O254": [2.74, -0.27, 0.37], "O210": [-1.28, -1.89, 1.59], "O133": [1.1, 2.42, 1.19], "O225": [-0.95, 2.81, -0.85], "O134": [-0.66, -2.96, -0.63], "O105": [1.82, -1.66, -1.9], "O82": [1.5, -2.84, 0.75], "In14": [-2.98, 1.58, -0.92], "Ga7": [0.32, 2.81, -2.22], "O62": [-3.16, -1.91, -0.49], "O83": [2.0, 3.23, -1.33], "Al168": [2.63, 3.14, 0.49], "O268": [3.76, 0.47, -1.97], "O259": [4.07, 2.21, -0.09], "O102": [-0.2, 2.36, -3.99], "O130": [0.74, -3.69, -3.05], "O204": [1.9, -4.56, -1.0], "In12": [3.82, 2.76, -2.14], "O117": [-0.01, 4.7, -2.4], "Ga8": [1.58, -5.41, -2.55], "O74": [4.85, 2.2, -3.81], "O253": [3.04, 4.81, -3.35], "O237": [-0.86, -0.85, -8.14], "O110": [-2.95, 1.47, -7.88], "In21": [-1.34, 1.07, -9.09], "O265": [0.65, 0.78, -9.88], "O203": [-1.34, 2.89, -10.19], "O67": [-1.64, -0.17, -10.84]}}}, {"charge": "+2", "formation_energy_eV": {"HSE06": 1.66, "HISS": 0.75, "r²SCAN": 3.79}, "in_HSE06": {"net_spin_moment_mu_B": 1, "atoms": [{"atom": "N271", "bonds_angstrom": {"O84": 1.371, "Al146": 1.92, "Al169": 1.936}, "bond_angles_degrees": [109.1, 116.2, 126.7], "iao_charge": -0.31}, {"atom": "In3", "bonds_angstrom": {"O268": 2.002, "O266": 2.056, "O103": 2.124, "O74": 2.125}, "bond_angles_degrees": [82.8, 86.4, 102.4, 105.5, 112.2, 157.9], "iao_charge": 1.2, "iao_charge_in_the_clean_stack": 1.16}, {"atom": "O138", "bonds_angstrom": {"Zn44": 2.019, "Zn59": 2.037, "In14": 2.061}, "bond_angles_degrees": [100.6, 119.3, 134.6], "iao_charge": -1.06, "iao_charge_in_the_clean_stack": -0.99}, {"atom": "Ga7", "bonds_angstrom": {"O225": 1.864, "O119": 1.868, "O102": 1.883, "O117": 1.887}, "bond_angles_degrees": [88.0, 102.7, 106.1, 110.7, 119.3, 130.6], "iao_charge": 1.14, "iao_charge_in_the_clean_stack": 1.14}, {"atom": "O84", "bonds_angstrom": {"N271": 1.371, "Al182": 1.776}, "bond_angles_degrees": [106.1], "iao_charge": -0.48, "iao_charge_in_the_clean_stack": -0.94}, {"atom": "In14", "bonds_angstrom": {"O264": 2.049, "O138": 2.061, "O115": 2.143, "O260": 2.239, "O225": 2.343}, "iao_charge": 1.24, "iao_charge_in_the_clean_stack": 1.23}, {"atom": "In21", "bonds_angstrom": {"O110": 2.047, "O203": 2.134, "O265": 2.155, "O67": 2.185, "O237": 2.194}, "iao_charge": 1.22, "iao_charge_in_the_clean_stack": 1.2}, {"atom": "O72", "bonds_angstrom": {"Ga1": 1.865, "Ga2": 1.893, "In39": 2.354}, "bond_angles_degrees": [92.4, 113.7, 116.3], "iao_charge": -0.8, "iao_charge_in_the_clean_stack": -0.79}], "new_bonds_angstrom": {"Ga7–O117": 1.89, "Ga11–O264": 1.95, "In14–O225": 2.34, "Zn44–O104": 2.03, "Zn59–O138": 2.04, "O73–Al151": 1.94, "O84–Al182": 1.78, "O84–N271": 1.37, "O134–Al171": 2.05, "O139–Al141": 2.16, "Al146–N271": 1.92, "Al169–N271": 1.94, "Al178–O199": 2.02}, "broken_bonds_angstrom": {"In3–O138": 2.56, "Ga7–O84": 3.47, "In14–O84": 2.6, "In21–O72": 2.85, "In31–O117": 3.27, "Zn44–O264": 2.91, "Zn59–O84": 3.21, "O134–Al179": 2.86, "Al141–O219": 2.44, "Al150–O199": 2.91, "Al151–O233": 2.55}, "largest_move_of_a_host_atom_angstrom": {"within 5 Å": 1.54, "beyond": 0.81}, "hirshfeld_spins": {"N271": 0.67, "O84": 0.18}, "hyperfine_couplings_MHz": [{"atom": "N271", "isotope": "N-14", "isotropic": 33.2, "principal_values": [-7.6, -6.3, 113.5]}, {"atom": "O84", "isotope": "O-17", "isotropic": -16.2, "principal_values": [-77.8, 13.0, 16.4]}, {"atom": "Al182", "isotope": "Al-27", "isotropic": 35.7, "principal_values": [31.7, 32.3, 43.2]}, {"atom": "Al146", "isotope": "Al-27", "isotropic": -28.7, "principal_values": [-30.7, -29.8, -25.5]}], "localised_orbitals": [{"eV": -0.65, "spin": "up", "filling": 1.0, "share_on_the_near_atoms": 0.77, "largest_shares": {"N271": 0.27, "O84": 0.24, "O254": 0.06}}, {"eV": -0.4, "spin": "down", "filling": 1.0, "share_on_the_near_atoms": 0.87, "largest_shares": {"N271": 0.34, "O84": 0.27}}, {"eV": 3.02, "spin": "down", "filling": 0.0, "share_on_the_near_atoms": 0.89, "largest_shares": {"N271": 0.59, "O84": 0.15}}], "included_correction_for_periodic_images_eV": 0.33, "near_atoms_angstrom": {"N271": [0.07, 0.36, -0.25], "O84": [-1.02, -0.17, -0.9], "Al169": [1.79, 0.02, -1.08], "Al146": [-0.45, 1.94, 0.7], "Al182": [-1.47, -1.63, 0.01], "O115": [-2.1, 1.37, 1.05], "O254": [2.71, -0.39, 0.36], "O105": [1.49, -1.44, -1.95], "O210": [-1.28, -1.98, 1.7], "O225": [-0.91, 2.69, -0.91], "O133": [1.17, 2.56, 1.17], "O119": [1.63, 1.48, -2.16], "O134": [-0.54, -3.01, -0.49], "In14": [-2.96, 1.56, -0.9], "O82": [1.54, -2.91, 1.29], "Ga7": [0.23, 2.7, -2.39], "O62": [-3.13, -1.97, -0.47], "O268": [4.12, 0.25, -1.74], "O260": [-4.49, 0.37, 0.22], "Zn59": [-2.7, -0.73, -3.58], "O138": [-3.53, 0.95, -2.78], "O102": [-0.48, 2.37, -4.1], "O117": [0.22, 4.58, -2.29], "O264": [-3.83, 3.41, -0.75], "Ga2": [-0.16, 0.89, -5.23], "Zn44": [-4.21, 2.69, -3.55], "In3": [5.18, 0.02, -3.42], "O103": [3.87, -0.93, -4.79], "O266": [-4.38, -0.75, -4.66], "O74": [4.81, 2.08, -3.78], "In39": [-0.84, 3.87, -5.63], "O72": [-0.02, 1.98, -6.77], "Ga1": [1.69, 2.21, -7.47], "O237": [-0.9, -0.82, -8.19], "O110": [-3.0, 1.48, -7.94], "In21": [-1.37, 1.11, -9.12], "O265": [0.61, 0.8, -9.92], "O203": [-1.35, 2.93, -10.25], "O67": [-1.67, -0.16, -10.88]}}}, {"charge": "+1", "formation_energy_eV": {"HSE06": 2.7, "HISS": 2.42, "r²SCAN": 3.81}, "in_HSE06": {"net_spin_moment_mu_B": 0, "atoms": [{"atom": "N271", "bonds_angstrom": {"O84": 1.54, "Al169": 1.862, "Al182": 1.879, "Al146": 1.881}, "bond_angles_degrees": [66.0, 103.4, 106.4, 113.6, 121.2, 125.1], "iao_charge": -0.69}, {"atom": "Ga7", "bonds_angstrom": {"O225": 1.859, "O119": 1.877, "O102": 1.895, "O117": 1.899}, "bond_angles_degrees": [87.9, 98.4, 104.0, 107.9, 122.7, 138.4], "iao_charge": 1.14, "iao_charge_in_the_clean_stack": 1.14}, {"atom": "O84", "bonds_angstrom": {"N271": 1.54, "Al182": 1.883, "In14": 2.184}, "bond_angles_degrees": [65.7, 108.2, 115.4], "iao_charge": -0.59, "iao_charge_in_the_clean_stack": -0.94}, {"atom": "In21", "bonds_angstrom": {"O110": 2.06, "O203": 2.136, "O265": 2.163, "O237": 2.182, "O67": 2.201}, "iao_charge": 1.21, "iao_charge_in_the_clean_stack": 1.2}, {"atom": "O72", "bonds_angstrom": {"Ga1": 1.864, "Ga2": 1.906, "In39": 2.371}, "bond_angles_degrees": [92.2, 113.8, 114.8], "iao_charge": -0.8, "iao_charge_in_the_clean_stack": -0.79}, {"atom": "In31", "bonds_angstrom": {"O130": 1.975, "O70": 2.027, "O112": 2.102, "O206": 2.177}, "bond_angles_degrees": [84.8, 97.6, 100.1, 108.8, 114.6, 144.1], "iao_charge": 1.25, "iao_charge_in_the_clean_stack": 1.25}, {"atom": "O117", "bonds_angstrom": {"Ga8": 1.864, "Ga7": 1.899, "In25": 2.219}, "bond_angles_degrees": [99.1, 107.6, 109.2], "iao_charge": -0.79, "iao_charge_in_the_clean_stack": -0.82}, {"atom": "Zn59", "bonds_angstrom": {"O112": 1.9, "O138": 2.02, "O241": 2.023, "O266": 2.042}, "bond_angles_degrees": [79.1, 83.8, 102.9, 108.5, 119.4, 137.4], "iao_charge": 1.53, "iao_charge_in_the_clean_stack": 1.52}], "new_bonds_angstrom": {"Ga7–O117": 1.9, "Zn44–O104": 2.28, "Zn59–O138": 2.02, "O73–Al151": 1.96, "O84–Al182": 1.88, "O84–N271": 1.54, "Al146–N271": 1.88, "Al169–N271": 1.86, "Al182–N271": 1.88}, "broken_bonds_angstrom": {"Ga7–O84": 3.3, "In21–O72": 2.79, "In31–O117": 3.22, "Zn59–O84": 2.88, "Al151–O233": 2.7}, "largest_move_of_a_host_atom_angstrom": {"within 5 Å": 1.2, "beyond": 0.67}, "localised_orbitals": [{"eV": -0.26, "spin": "both", "filling": 1.0, "share_on_the_near_atoms": 0.8, "largest_shares": {"N271": 0.29, "O84": 0.26, "O115": 0.08}}], "included_correction_for_periodic_images_eV": 0.01, "near_atoms_angstrom": {"N271": [-0.08, 0.02, -0.11], "O84": [-1.16, -0.09, -1.2], "Al169": [1.56, -0.09, -0.99], "Al146": [-0.41, 1.71, 0.65], "Al182": [-1.27, -1.41, 0.14], "O115": [-2.1, 1.33, 1.04], "O254": [2.71, -0.43, 0.3], "O105": [1.5, -1.53, -1.94], "O225": [-0.83, 2.65, -0.84], "O133": [1.17, 2.43, 1.16], "O119": [1.56, 1.32, -2.12], "O210": [-1.29, -2.09, 1.79], "O134": [-0.7, -2.97, -0.58], "In14": [-2.87, 1.25, -0.98], "O62": [-2.99, -1.84, -0.3], "O82": [1.49, -2.94, 1.25], "Ga7": [0.26, 2.65, -2.35], "Zn59": [-2.59, -0.78, -3.61], "O112": [-2.22, -2.56, -3.06], "O138": [-3.57, 0.83, -2.88], "O102": [-0.41, 2.34, -4.09], "O130": [0.67, -3.58, -3.23], "In25": [-1.0, 4.83, -0.46], "O117": [0.15, 4.55, -2.34], "Ga2": [-0.07, 0.86, -5.21], "O241": [-1.71, -0.06, -5.28], "In31": [-1.07, -4.01, -4.05], "Ga8": [1.88, 5.21, -2.11], "O266": [-4.27, -0.79, -4.77], "In39": [-0.84, 3.84, -5.61], "O206": [-0.71, -3.35, -6.09], "O72": [0.02, 1.96, -6.77], "O70": [-2.15, -5.49, -4.92], "Ga1": [1.74, 2.22, -7.44], "O237": [-0.87, -0.81, -8.18], "O110": [-2.96, 1.52, -7.86], "In21": [-1.33, 1.13, -9.06], "O265": [0.64, 0.82, -9.9], "O203": [-1.35, 2.93, -10.21], "O67": [-1.65, -0.12, -10.84]}}, "higher_forms_without_the_electronic_search": {"HSE06": [{"eV_higher": 0.07, "net_spin_moment_mu_B": 0, "new_bonds_angstrom": {"Ga7–O117": 1.9, "Zn44–O104": 2.24, "Zn59–O138": 2.03, "O84–Al182": 1.88, "O84–N271": 1.54, "Al146–N271": 1.88, "Al169–N271": 1.86, "Al182–N271": 1.88}, "broken_bonds_angstrom": {"Ga7–O84": 3.28, "In21–O72": 2.79, "In31–O117": 3.23, "Zn59–O84": 2.88}}], "r²SCAN": [{"eV_higher": 0.04, "net_spin_moment_mu_B": 0, "new_bonds_angstrom": {"Ga7–O117": 1.92, "Zn44–O104": 2.24, "Zn59–O138": 2.04, "O84–Al182": 1.88, "O84–N271": 1.58, "Al146–N271": 1.89, "Al169–N271": 1.86, "Al182–N271": 1.88}, "broken_bonds_angstrom": {"Ga7–O84": 3.32, "In31–O117": 3.05, "Zn59–O84": 2.83}}, {"eV_higher": 0.5, "net_spin_moment_mu_B": 0, "new_bonds_angstrom": {"Zn44–O104": 2.16, "Zn59–O138": 2.05, "O84–N271": 1.56, "Al146–N271": 1.95, "Al169–N271": 1.92, "Al182–N271": 1.89}, "broken_bonds_angstrom": {"In29–O104": 2.67, "Zn44–O138": 2.39, "Zn59–O84": 2.91}}, {"eV_higher": 1.13, "net_spin_moment_mu_B": 0, "new_bonds_angstrom": {"Ga7–O83": 2.21, "Ga7–O117": 1.87, "Ga8–O130": 2.08, "In14–O225": 2.33, "O84–Al169": 1.79, "O115–Al182": 2.13, "O134–Al171": 2.24, "Al146–N271": 1.9, "Al169–N271": 1.87, "Al182–N271": 2.02, "O254–N271": 1.52}, "broken_bonds_angstrom": {"Ga7–O84": 3.26, "In31–O117": 2.99, "In40–O130": 2.75, "Al169–O254": 2.52, "Al180–O254": 2.86}}, {"eV_higher": 1.44, "net_spin_moment_mu_B": 0, "new_bonds_angstrom": {"In12–O253": 2.47, "O115–Al182": 2.26, "Al146–N271": 1.9, "Al169–O268": 1.9, "Al169–N271": 2.03, "Al182–N271": 2.02, "O254–N271": 1.61}, "broken_bonds_angstrom": {"Al180–O254": 2.75}}, {"eV_higher": 1.78, "net_spin_moment_mu_B": 0, "new_bonds_angstrom": {"Ga11–O264": 2.17, "Zn44–O104": 2.13, "O115–N271": 1.62, "O134–Al171": 2.2, "Al146–N271": 1.79, "Al169–O268": 1.8, "Al182–N271": 1.82}, "broken_bonds_angstrom": {"Zn44–O264": 2.57, "O134–Al179": 2.74}}]}}, {"charge": "0", "formation_energy_eV": {"HSE06": 5.1, "HISS": 5.21, "r²SCAN": 5.03}, "in_HSE06": {"net_spin_moment_mu_B": 1, "atoms": [{"atom": "N271", "bonds_angstrom": {"Al182": 1.857, "Al169": 1.876, "Al146": 1.894}, "bond_angles_degrees": [115.3, 121.9, 122.1], "iao_charge": -0.76}], "new_bonds_angstrom": {"Al146–N271": 1.89, "Al169–N271": 1.88, "Al182–N271": 1.86}, "largest_move_of_a_host_atom_angstrom": {"within 5 Å": 0.15, "beyond": 0.07}, "hirshfeld_spins": {"N271": 0.73}, "hyperfine_couplings_MHz": [{"atom": "N271", "isotope": "N-14", "isotropic": 23.1, "principal_values": [-15.8, -15.6, 100.8]}, {"atom": "O84", "isotope": "O-17", "isotropic": -35.5, "principal_values": [-66.5, -20.2, -19.8]}, {"atom": "Al182", "isotope": "Al-27", "isotropic": -34.2, "principal_values": [-36.4, -34.5, -31.7]}, {"atom": "Al146", "isotope": "Al-27", "isotropic": -31.0, "principal_values": [-32.8, -31.4, -29.0]}], "localised_orbitals": [{"eV": 2.92, "spin": "down", "filling": 0.0, "share_on_the_near_atoms": 0.83, "largest_shares": {"N271": 0.6}}], "included_correction_for_periodic_images_eV": 0.0, "near_atoms_angstrom": {"N271": [0.0, 0.0, 0.0], "Al182": [-1.21, -1.4, 0.12], "Al169": [1.62, -0.17, -0.93], "Al146": [-0.44, 1.76, 0.54], "O84": [-1.44, 0.31, -2.2], "O115": [-2.15, 1.35, 0.86], "O254": [2.72, -0.41, 0.41], "O119": [1.49, 1.13, -2.13], "O225": [-0.74, 2.71, -0.97], "O133": [1.09, 2.51, 1.18], "O105": [1.73, -1.61, -1.84], "Ga7": [-0.23, 1.72, -2.46], "O210": [-1.28, -2.14, 1.73], "O134": [-0.75, -2.84, -0.81], "O62": [-2.92, -1.62, -0.43], "In14": [-3.04, 1.25, -1.14], "O82": [1.47, -2.97, 1.27]}}, "change of HSE06's formation energy in a cell of twice the area, eV": 0.0, "higher_forms_without_the_electronic_search": {"HSE06": [{"eV_higher": 0.05, "net_spin_moment_mu_B": 1, "new_bonds_angstrom": {"O105–Al153": 2.03, "O134–Al171": 2.2, "Al146–N271": 1.91, "Al169–N271": 1.87, "Al182–N271": 1.87}, "broken_bonds_angstrom": {"In40–O105": 3.05, "O134–Al179": 2.47}}], "r²SCAN": [{"eV_higher": 0.04, "net_spin_moment_mu_B": 1, "new_bonds_angstrom": {"O105–Al153": 2.02, "Al146–N271": 1.9, "Al169–N271": 1.86, "Al182–N271": 1.86}, "broken_bonds_angstrom": {"In40–O105": 3.07, "O97–Al187": 2.48, "Al165–O222": 2.72}}, {"eV_higher": 0.99, "net_spin_moment_mu_B": 1, "new_bonds_angstrom": {"In14–O62": 2.39, "O82–Al182": 1.87, "Al146–N271": 1.88, "Al169–N271": 1.91, "Al182–N271": 1.85}, "broken_bonds_angstrom": {"O62–Al182": 3.15, "O82–Al171": 2.79, "O82–Al176": 2.66, "Al176–O228": 2.51}}]}}, {"charge": "−1", "formation_energy_eV": {"HSE06": 7.22, "HISS": 8.03, "r²SCAN": 6.35}, "in_HSE06": {"net_spin_moment_mu_B": 0, "atoms": [{"atom": "N271", "bonds_angstrom": {"Al182": 1.768, "Al169": 1.775, "Al146": 1.793}, "bond_angles_degrees": [112.7, 122.7, 124.6], "iao_charge": -1.17}, {"atom": "In40", "bonds_angstrom": {"O130": 2.089, "O78": 2.119, "O246": 2.123, "O90": 2.152, "O103": 2.18}, "iao_charge": 1.27, "iao_charge_in_the_clean_stack": 1.28}, {"atom": "O105", "bonds_angstrom": {"Al149": 1.74, "Al169": 1.774, "Al153": 1.982}, "bond_angles_degrees": [92.8, 117.1, 118.8], "iao_charge": -0.91, "iao_charge_in_the_clean_stack": -0.91}], "new_bonds_angstrom": {"O105–Al153": 1.98, "O134–Al171": 2.16, "Al146–N271": 1.79, "Al169–N271": 1.78, "Al182–N271": 1.77}, "broken_bonds_angstrom": {"In40–O105": 3.05}, "largest_move_of_a_host_atom_angstrom": {"within 5 Å": 0.93, "beyond": 0.24}, "localised_orbitals": [{"eV": 0.25, "spin": "both", "filling": 1.0, "share_on_the_near_atoms": 0.68, "largest_shares": {"N271": 0.27, "O115": 0.22, "O122": 0.05, "O138": 0.04}}, {"eV": 1.44, "spin": "both", "filling": 1.0, "share_on_the_near_atoms": 0.94, "largest_shares": {"N271": 0.68}}], "included_correction_for_periodic_images_eV": 0.12, "near_atoms_angstrom": {"N271": [-0.09, -0.01, 0.12], "Al169": [1.53, -0.19, -0.58], "Al146": [-0.47, 1.69, 0.55], "Al182": [-1.21, -1.37, 0.3], "O119": [1.47, 0.87, -2.08], "O115": [-2.23, 1.45, 0.85], "O84": [-1.57, 0.38, -2.35], "O254": [2.8, -0.16, 0.65], "Ga7": [-0.21, 1.59, -2.39], "O105": [2.07, -1.83, -0.97], "O133": [1.09, 2.51, 1.14], "O225": [-0.76, 2.7, -0.99], "O134": [-0.69, -2.94, -0.47], "O210": [-1.32, -2.13, 1.92], "O62": [-2.91, -1.67, -0.33], "Al149": [0.87, -3.04, -1.34], "In14": [-3.03, 1.32, -1.17], "O82": [1.39, -3.02, 1.31], "Al153": [3.05, -2.02, 0.75], "O130": [0.63, -2.87, -3.08], "In40": [2.25, -1.95, -4.01], "O90": [1.38, -0.36, -5.18], "O246": [3.67, -3.12, -2.95], "O103": [4.05, -0.96, -4.75], "O78": [2.58, -3.56, -5.35]}}, "change of HSE06's formation energy in a cell of twice the area, eV": -0.01, "higher_forms_without_the_electronic_search": {"HSE06": [{"eV_higher": 0.04, "net_spin_moment_mu_B": 0, "new_bonds_angstrom": {"O134–Al171": 2.13, "Al146–N271": 1.78, "Al169–N271": 1.78, "Al182–N271": 1.76}}], "r²SCAN": [{"eV_higher": 0.05, "net_spin_moment_mu_B": 0, "new_bonds_angstrom": {"O134–Al171": 2.22, "Al146–N271": 1.79, "Al169–N271": 1.78, "Al182–N271": 1.76}}]}}], "to_add_to_HSE06's_formation_energies_eV": {"with O from amorphous Al₂O₃ that is in equilibrium with the element Al": -5.0}, "agreement_of_the_functionals": {"formation_energies_of_one_sign": "5 of 7"}, "run_times": ["r²SCAN relaxation in our DFT code (270 atoms): 64 s on 16 vCPUs (AMD EPYC).", "search of the defect's forms with the learned potential PET-MAD, 2 runs (270 atoms): 276 to 379 s each on 16 vCPUs (AMD EPYC).", "r²SCAN single point with a search for lower states in our DFT code (270 atoms): 129 s on 16 vCPUs (AMD EPYC).", "r²SCAN rough single points on the proposed forms in our DFT code, 4 runs (270 atoms): 154 to 202 s each on 16 vCPUs (AMD EPYC 9755, Intel Xeon 6975P-C).", "r²SCAN relaxation in our DFT code, 36 runs (270 atoms): 13 to 41 s each on one H100.", "relaxations with a learned potential, and not DFT, 6 runs (270 atoms): 9 to 18 s each on one shared H100.", "r²SCAN single point with a search for lower states in our DFT code, 9 runs (270 atoms): 13 to 22 s each on one H100.", "HSE06 relaxation in our DFT code, 2 runs (270 to 540 atoms): 25 to 32 s each on one H200.", "HSE06 single point with a search for lower states in our DFT code (270 atoms): 598 s on 32 vCPUs (AMD EPYC).", "HSE06 relaxation in our DFT code, 19 runs (270 to 540 atoms): 18 to 116 s each on one H100.", "HSE06 single point with a search for lower states in our DFT code, 13 runs (270 atoms): 39 to 334 s each on one H100.", "HISS single point with a search for lower states in our DFT code, 7 runs (270 atoms): 52 to 82 s each on one H100.", "HISS single point with a search for lower states in our DFT code (270 atoms): 909 s on 32 vCPUs (Intel Xeon).", "TASK single point with a search for lower states in our DFT code, 7 runs (270 atoms): 13 to 18 s each on one H100.", "TASK single point with a search for lower states in our DFT code (270 atoms): 136 s on 16 vCPUs (AMD EPYC)."]}